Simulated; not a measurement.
{"formula": "KGaCr2O8", "space_group": "C2/m", "property": "surface energy and band edges", "of": {"face": "(1 1 -2)", "termination": "O, with O at 0.31 Å and 2 O at 1.04 Å beneath it as cut"}, "method": {"name": "r²SCAN on a slab, with HSE06 for the band edges that are marked so", "program": "dft", "known_error": "In our tests on ten faces, ionisation energies were on average 0.4 eV off in HSE06 and 0.8 in r²SCAN, and up to 1.1 and 1.7 too low (MgO), and seven faces' affinities 0.3 and 0.4 eV off on average, and up to 0.9 and 1.2; the surface energy is untested."}, "notes": ["The band edges are the crystal's own, and leave out the face's states in the gap.", "The cut parts a slightly buckled plane of atoms, and a face that ends in the whole plane can have very different values.", "The cut breaks 10.2 K–O (2.78 to 3.20 Å) and 3.4 Ga–O (1.96 Å) bonds per nm², for the two new faces together.", "The slab is bare and stoichiometric. A learned potential (PET-OMat) chose its cut and starting positions, from which r²SCAN relaxed it, with its middle held. A reconstruction may have been missed.", "The remaining notes are on the crystal's structure and ground state.", "In a chromate or an alkali metal's vanadate, the gap in r²SCAN can be too wide, as four were by 15 to 23% in our tests."], "structure": {"cell": {"a": 8.53, "b": 5.441, "c": 7.676, "beta": 95.2}, "sites": [["K", "2a", 0, 0, 0], ["Ga", "2c", 0, 0, 0.5], ["Cr", "4i", 0.3757, 0, 0.7038], ["O", "4i", 0.2288, 0, 0.552], ["O", "4i", 0.3165, 0, 0.8951], ["O", "8j", 0.0162, 0.2485, 0.3181]], "relaxed_in": "r²SCAN", "starting_structure": "a calculated one from the Materials Cloud three-dimensional crystals database, as copied in the data set Massive Atomic Diversity", "slab": {"atoms": 72, "thickness_A": 18.0, "surface_cell": {"a": 5.06, "b": 11.74, "gamma": 96.7}}}, "values": {"surface_energy_J_per_m2": 0.3, "ionisation_energy_eV": 8.19, "electron_affinity_eV": 5.56, "ionisation_energy_hse06_eV": 8.92, "electron_affinity_hse06_eV": 5.19, "gap_at_face_eV": 2.27, "filled_surface_states_above_valence_top_eV": 0.37, "tensile_surface_stress_averaged_over_directions_N_per_m": 0.4, "outer_atoms_move_out_from_slab_middle_A": {"O": 0.0}}, "ground_state": {"method": "r²SCAN", "program": "dft", "energy_above_hull_meV_per_atom": 0, "magnetic_order": "none"}, "run_times": {"this_property": ["The learned potential PET-OMat, first guess at the structure, which DFT may not use (12 atoms): 8 s on 4 vCPUs (AMD EPYC).", "The learned potential PET-OMat, screening and relaxations of candidate slabs, 3 runs (at most 128 atoms): from 96 s (1 face) to 7.7 min (13 faces) on 16 vCPUs, summing to 11 min.", "r²SCAN relaxation in a fixed cell, 6 runs (cell with vacuum): from 15 s (36 atoms, 9 k-points, 6 steps) to 48 s (72 atoms, 8 k-points, 7 steps) on 16 vCPUs (AMD EPYC), summing to 3.0 min.", "r²SCAN single point, 7 runs (cell with vacuum): from 14 s (48 atoms, 6 k-points) to 25 s (60 atoms, 12 k-points) on 16 vCPUs, summing to 2.5 min.", "r²SCAN single point, 5 runs: from 10 s (12 atoms, 64 k-points) to 34 s (36 atoms, 6 k-points, cell with vacuum) on 4 vCPUs, summing to 98 s.", "r²SCAN single point with band energies, 3 runs (bands at 22 k-points, cell with vacuum): from 36 s (60 atoms, 12 k-points) to 76 s (72 atoms, 8 k-points) on 16 vCPUs, summing to 2.7 min.", "r²SCAN single point with band energies, 2 runs (12 atoms, bands at 1 k-point): 7 s (63 k-points) and 7 s (48 k-points) on 4 vCPUs (Intel Xeon).", "HSE06 single point with band energies (12 atoms, 63 k-points, bands at 6 k-points): 15 s on 16 vCPUs (AMD EPYC).", "HSE06 single point, 3 runs (6 k-points, cell with vacuum): from 36 s (36 atoms) to 1.9 min (48 atoms) on 16 vCPUs, summing to 3.7 min.", "Together these used 6.4 vCPU-hours.", "These runs were for 3 cuts of its faces together."]}}